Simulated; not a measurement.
{"formula": "Fr2TcF6", "space_group": "P-3m1", "property": "refractive index and optical absorption", "method": {"name": "r²SCAN by independent particles, moved to HSE06's gap, without excitons, local fields, phonons or spin–orbit coupling", "program": "dft", "known_error": "We have no test on magnets, and in our tests on 54 other crystals with direct gaps over 1.2 eV, it missed the refractive index measured below the gap by 3% on average."}, "notes": ["In a magnet one shift for all transitions is crude, and those within an ion's own shell, which colour many such crystals, are missing.", "Spin–orbit coupling, which is left out, may change the gap and this spectrum.", "The onsets share the error of HSE06's gap. In our one test on a magnet of a 4d or 5d metal HSE06's gap was about 2 eV wider than the measured one, and in 44 magnetic insulators of 3d metals it missed by 0.7 eV on average.", "The remaining notes are on the crystal's structure and ground state.", "Nearly all the compounds of Fr from which the hull is built are copies of like elements' compounds, so a missing competing phase is likelier than usual.", "r²SCAN can choose the wrong magnetic order, or give one to a crystal that really has none."], "caution": "Some of these results are doubtful; see the notes after them.", "structure": {"cell": {"a": 6.397, "c": 5.082}, "sites": [["Fr", "2d", "1/3", "2/3", 0.2975], ["Tc", "1a", 0, 0, 0], ["F", "6i", 0.1464, 0.8536, 0.7877]], "relaxed_in": "r²SCAN", "starting_structure": "a guess, made by putting other elements into another crystal's structure, with its cell estimated from like compounds, by learned potentials and a fit to DFT's volumes"}, "values": {"refractive_index_at_long_wavelengths": 1.59, "electronic_permittivity": 2.54, "refractive_index_at_589_nm": 1.61, "refractive_index_at_589_nm_by_polarisation": {"across c": 1.61, "along c": 1.59}, "birefringence_at_long_wavelengths": 0.018, "birefringence_at_589_nm": 0.018, "abbe_number": 65, "onset_of_direct_absorption_at_1_per_μm_eV": 4.54, "onset_above_band_gap_eV": 0.05, "onset_of_direct_absorption_at_10_per_μm_eV": 7.42, "direct_absorption_at_589_nm_per_μm": 0, "efficiency_of_an_ideal_solar_cell_0.5_μm_thick_by_direct_absorption_percent": 0.0}, "ground_state": {"method": "r²SCAN", "program": "dft", "energy_above_hull_meV_per_atom": 0, "magnetic_order": "antiferromagnetic", "kind_of_order_is_decided_in_this_method": false}, "notes_on_the_results": {"notes": ["Every transition is moved up by 1.61 eV, which makes the least direct gap 4.49 eV, as in HSE06. That is also its band gap, to within 0.02 eV.", "The transition across r²SCAN's least direct gap is forbidden or nearly so: its Kane energy 2|p|²/m is under 0.01 eV. No transition at that point up to 3.0 eV higher has a mean Kane energy of 1 eV.", "Some polarisation reaches 1 per μm at 4.53 eV, but from 4.64 to 5.99 eV none does, and only at 7.30 eV do they all. In between, the strongest absorption falls back to 0.00 per μm, at 4.78 eV.", "Up to 11 eV, the mean ε₂, smoothed by 0.1 eV, has peaks of 3.1 at 7.7 eV, 2.1 at 9.3 eV, 4.6 at 10.0 eV and 3.5 at 10.9 eV.", "A weaker band lies below the main absorption, and the onset at 1 per μm may be either's.", "The remaining notes are on the crystal's structure and ground state.", "The magnetic order is undecided, since the lowest states are too close to rank with confidence.", "Without a U, the gap in r²SCAN of a compound with moments on an open d shell can be several times too narrow."]}, "run_times": {"this_property": ["HSE06 single point with band energies (18 atoms, 18 k-points, bands at 7 k-points, spin-polarised): 69 s on 32 vCPUs (Intel Xeon).", "r²SCAN single point with independent-particle optics, 2 runs (18 atoms, 144 k-points, spin-polarised): 33 s (1 k-point for the optics, 43 empty bands) and 18 min (80 empty bands, k·p interpolation between the k-points) on 16 vCPUs (Intel Xeon).", "Together these used 5.4 vCPU-hours."]}}